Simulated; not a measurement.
{"formula": "(NH4)2HPO3·H2O", "space_group": "P2_1/c", "property": "refractive index and optical absorption", "method": {"name": "r²SCAN+rVV10 by independent particles, moved to HSE06's gap, without excitons, local fields, phonons or spin–orbit coupling", "program": "dft", "known_error": "In our tests on three crystals of molecules or rare-gas atoms the refractive index was 6 to 9% too high, partly because their relaxed cells are denser than the measured ones."}, "notes": ["The onsets rest on HSE06's gap, which is too narrow in such crystals, and leave out excitons, which lower a real edge and so take back much of that error, or reverse it. In our two tests, that gap lay 0.3 and 0.4 eV above the measured edge of absorption.", "The remaining notes are on the crystal's structure and ground state.", "In a crystal of molecules, the gap in r²SCAN+rVV10 was typically 35 to 45% narrower than by G₀W₀ in our tests."], "structure": {"cell": {"a": 6.231, "b": 8.081, "c": 12.545, "beta": 99.61}, "sites": [["N", "4e", 0.181, 0.1933, 0.351], ["N", "4e", 0.2244, 0.6836, 0.4035], ["H", "4e", 0.044, 0.1213, 0.3245], ["H", "4e", 0.0671, 0.7212, 0.4082], ["H", "4e", 0.1756, 0.199, 0.8058], ["H", "4e", 0.1898, 0.2187, 0.4329], ["H", "4e", 0.2207, 0.5957, 0.3433], ["H", "4e", 0.2402, 0.56, 0.0512], ["H", "4e", 0.2941, 0.6359, 0.4778], ["H", "4e", 0.3152, 0.0726, 0.0999], ["H", "4e", 0.3127, 0.1197, 0.3413], ["H", "4e", 0.3157, 0.7173, 0.8825], ["H", "4e", 0.3976, 0.5617, 0.6859], ["P", "4e", 0.2869, 0.0661, 0.6301], ["O", "4e", 0.1579, 0.0225, 0.7197], ["O", "4e", 0.207, 0.2276, 0.5734], ["O", "4e", 0.3652, 0.5426, 0.6078], ["O", "4e", 0.4676, 0.5633, 0.8317]], "relaxed_in": "r²SCAN+rVV10", "starting_structure": "a calculated one from the Materials Project"}, "values": {"refractive_index_at_long_wavelengths": 1.49, "electronic_permittivity": 2.22, "refractive_index_at_589_nm": 1.5, "refractive_index_at_589_nm_by_polarisation": {"along a": 1.49, "along b": 1.5, "perpendicular to the ab plane": 1.51}, "birefringence_at_long_wavelengths": 0.014, "birefringence_at_589_nm": 0.015, "abbe_number": 72, "onset_of_direct_absorption_at_1_per_μm_eV": 7.71, "onset_above_band_gap_eV": 0.44, "onset_of_direct_absorption_at_10_per_μm_eV": 8.13, "direct_absorption_at_589_nm_per_μm": 0, "efficiency_of_an_ideal_solar_cell_0.5_μm_thick_by_direct_absorption_percent": 0.0}, "ground_state": {"method": "r²SCAN+rVV10", "program": "dft", "energy_above_hull_meV_per_atom": 16, "magnetic_order": "none"}, "notes_on_the_results": {"notes": ["Every transition is moved up by 1.27 eV, which makes the least direct gap 7.29 eV, as in HSE06. That is also its band gap, to within 0.02 eV.", "The transition across r²SCAN+rVV10's least direct gap, at Γ, is forbidden or nearly so: its Kane energy 2|p|²/m is under 0.01 eV. The first transition at that point whose mean Kane energy is 1 eV or more lies 1.54 eV higher.", "Direct absorption that is under 1 per μm, but can still matter in a thick piece, begins at the least direct gap of 7.29 eV.", "Some polarisation reaches 1 per μm at 7.63 eV, and at 7.90 eV all of them do, a spread of 0.26 eV. The first polarisation lies at 40° from c and the last along b, 90° apart.", "Up to 14 eV, the mean ε₂, smoothed by 0.1 eV, has peaks of 1.7 at 9.7 eV and 2.0 at 12.6 eV."]}, "run_times": {"this_property": ["HSE06 single point with band energies (72 atoms, 12 k-points, bands at 7 k-points): 25 s on 16 vCPUs (AMD EPYC).", "r²SCAN+rVV10 single point with independent-particle optics (72 atoms, 30 k-points, 270 bands, k·p interpolation between the k-points): 61 s on 16 vCPUs (AMD EPYC).", "r²SCAN+rVV10 single point with independent-particle optics (72 atoms, 30 k-points, 1 k-point for the optics, 119 empty bands): 24 s on 16 vCPUs (AMD EPYC).", "Together these used 29 vCPU-minutes."]}}